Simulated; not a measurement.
{"formula": "BaCdO2", "space_group": "Pnma", "property": "dielectric response", "method": {"name": "r²SCAN perturbation theory, at 0 K", "program": "dft", "known_error": "In our tests against measurements, in r²SCAN, electronic permittivities of main-group and closed-shell compounds were typically 4% too high (65 crystals), and static ones under 20 were 4% off (85, mostly measured at room temperature)."}, "notes": ["In our tests on crystals that have gaps under 1.5 eV and no Pb or Bi, the electronic permittivity was up to 40% off.", "The indices and the reflectance, at normal incidence, hold well below the gap and above the vibrations, and the polarisability is by Clausius and Mossotti's relation. A single permittivity is a mean over directions, and the single index and the reflectance follow from the mean electronic permittivity. The principal indices are listed lowest first, and the birefringence is their spread.", "Tensors have x along a and y in the plane of a and b, and a Born tensor is that of the atom at its site's listed position, with a row for each direction of the field. An element's sites are numbered in the structure's order.", "The listed frequencies are harmonic, at Γ and transverse, with each degenerate set given once. Stability away from Γ wasn't calculated.", "The remaining notes are on the crystal's structure and ground state.", "The gap of an oxide of Zn, Cd, In or tetravalent Sn in r²SCAN is often half the real one."], "caution": "Some of these results are doubtful; see the notes after them.", "structure": {"cell": {"a": 6.162, "b": 3.67, "c": 11.968}, "sites": [["Ba", "4c", 0.1024, 0.25, 0.1425], ["Cd", "4c", 0.4072, 0.25, 0.8931], ["O", "4c", 0.1451, 0.25, 0.749], ["O", "4c", 0.2192, 0.25, 0.4819]], "relaxed_in": "r²SCAN", "starting_structure": "a measured one from the Crystallography Open Database"}, "values": {"static_permittivity": 17.4, "electronic_permittivity": 4.65, "ionic_permittivity": 12.8, "refractive_index": 2.16, "principal_refractive_indices": [2.143, 2.161, 2.166], "birefringence": 0.023, "reflectance_below_the_gap": 0.134, "electronic_polarisability_Å3_per_formula_unit": 8.87, "static_permittivity_tensor": [[18.9, 0, 0], [0, 16.2, 0], [0, 0, 17.2]], "electronic_permittivity_tensor": [[4.67, 0, 0], [0, 4.59, 0], [0, 0, 4.69]], "born_charges_e": [{"site": "Ba", "mean": 2.7, "tensor": [[2.76, 0, -0.03], [0, 2.88, 0], [-0.14, 0, 2.47]]}, {"site": "Cd", "mean": 2.28, "tensor": [[2.24, 0, 0.13], [0, 2.12, 0], [0.22, 0, 2.47]]}, {"site": "O1", "mean": -2.52, "tensor": [[-2.75, 0, -0.19], [0, -2.34, 0], [-0.02, 0, -2.48]]}, {"site": "O2", "mean": -2.46, "tensor": [[-2.25, 0, 0.04], [0, -2.66, 0], [0.13, 0, -2.46]]}], "infrared_active_frequencies_cm-1": [67, 87, 89, 114, 128, 132, 159, 204, 221, 221, 230, 267, 306, 315, 411, 417, 466], "permittivity_that_each_adds": [0.14, 0.22, 0.3, 0.22, 0.25, 0.75, 0.09, 2.21, 1.17, 2.8, 2.02, 1.47, 0.35, 0.76, 0.0, 0.0, 0.03], "other_optical_frequencies_cm-1": [51, 53, 67, 79, 80, 88, 100, 103, 105, 108, 124, 132, 158, 179, 201, 205, 205, 223, 226, 279, 314, 318, 335, 342, 343, 357, 429, 484], "highest_polar_longitudinal_frequency_cm-1": 483}, "ground_state": {"method": "r²SCAN", "program": "dft", "energy_above_hull_meV_per_atom": 0, "magnetic_order": "none"}, "notes_on_the_results": {"notes": ["The k-mesh may be coarse for the vibrations. It wasn't refined further, since a small error in their forces would change the static permittivity by under 4%.", "Of the 12.8 that the ions add to the mean permittivity, 2.80 comes from the vibration at 221 cm⁻¹ (kinetic energy 92% O), 2.21 from that at 204 cm⁻¹ (87% O) and 2.02 from that at 230 cm⁻¹ (79% O and 20% Cd). The lowest vibration that adds 0.1 or more is at 67 cm⁻¹ (54% Cd and 39% Ba), and adds 0.14. The polar vibrations' mean frequency, weighted by what each adds and taken over inverse squares, is 183 cm⁻¹.", "The lowest optical vibration's kinetic energy is 60% Ba and 33% Cd, and the highest one's 96% O.", "The structure's symmetry forbids piezoelectricity."]}, "run_times": {"this_property": ["r²SCAN DFPT Γ-point phonons, permittivity and Born charges with their ground state (16 atoms, 60 k-points, further k-points of its own for the field's response): 77 s on 16 vCPUs (AMD EPYC)."]}}